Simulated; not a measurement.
{"title": "The residual resistivity of amorphous Ru50Ta50", "composition, at.%": {"Ru": 50.0, "Ta": 50.0}, "series": ["The residual resistivity of amorphous Ru–Ta"], "method": "The Kubo–Greenwood formula, summed by our own script on the levels and velocities of plane-wave PAW DFT in VASP 6.6.1, in r²SCAN, PBEsol and LDA, all on structures that PBEsol relaxed at 400 eV on 2×2×2 k-points. Each method has one self-consistent run on each cell, on 8 other inequivalent k-points, at 400 eV, with a Gaussian smearing of 0.1 eV and the PBE PAW datasets Ru and Ta. The runs have no spin, and no moments were tried. A periodic cell conducts perfectly by itself, so each one's conductivity, as a mean over directions, was summed with an added scattering rate η of 0.1 to 0.5 eV (a Lorentzian's half width), and fitted to 1/(ρ + aη) + cη. The result is the cells' mean ρ, and the extrapolation is our own. The atoms are at rest, so it leaves out phonons, as well as grain boundaries, surfaces, spin–orbit coupling and localisation beyond the cell.", "structures found by": "Three glasses of 140 atoms in a cube were quenched on the learned potential PET-MAD-XS, which has no spin, with every mass set to 40 u. Each random packing was held at 4200 K for 4 ps, cooled to 1260 K at a fixed volume, in 5 or 20 ps, and then further at zero pressure. The learned potential PET-MAD relaxed its atoms, and PBEsol then relaxed those and its volume. That is a far faster quench than any real one, and a deposited film may be less dense, differently ordered, partly crystalline or of several phases.", "our tests": "We haven't tested the size of the glass's cell, or the speed of its quench.", "lab check": "This method missed its lab check on glasses. r²SCAN (or PBEsol, for one with moments) was off by a factor of 1.5 on average, where our limit for passing is 1.35, against the measured resistivities of 14 amorphous alloys of transition metals with Si, Al or N. It was too low for 12 of them, and sevenfold too low for the richest in Si. It also put two of Ti with Si in the wrong order, among three pairs that differ only in composition. All were of two elements, only one had N, and none had Cu, Ru, Rh, Ir, B, C, O or two transition metals.", "results": {"r²SCAN": {"the residual resistivity, in µΩ·cm": 151, "the same from each cell alone, µΩ·cm": [149, 146, 160], "the same from η of 0.2 to 0.6 eV, µΩ·cm": 149, "states at the Fermi level, per eV and atom": 0.7}, "PBEsol": {"the residual resistivity, in µΩ·cm": 142, "the same from each cell alone, µΩ·cm": [140, 136, 149], "the same from η of 0.2 to 0.6 eV, µΩ·cm": 140, "states at the Fermi level, per eV and atom": 0.76}, "LDA": {"the residual resistivity, in µΩ·cm": 139, "the same from each cell alone, µΩ·cm": [137, 133, 146], "the same from η of 0.2 to 0.6 eV, µΩ·cm": 137, "states at the Fermi level, per eV and atom": 0.77}}, "the methods' range, as % of their mean": 8, "each element's rough share of the states at the Fermi level within the atoms' spheres, in r²SCAN, %": {"Ru": 53, "Ta": 47}, "the relaxed cells, in PBEsol": {"density, g/cm³": 14.8, "shortest and typical distance from an atom of the first element to the nearest of the second, Å": {"Ru–Ru": [2.5, 2.69], "Ru–Ta": [2.33, 2.54], "Ta–Ta": [2.57, 2.87]}}, "the first cell": {"vectors, Å": [[13.024, 0.0, 0.0], [0.0, 13.024, 0.0], [0.0, 0.0, 13.024]], "atoms, Å": [["Ru", 7.98, 1.56, 3.28], ["Ru", 1.01, 1.56, 9.35], ["Ru", 0.08, 6.11, 8.91], ["Ru", 5.18, 11.78, 1.48], ["Ru", 11.29, 12.65, 2.79], ["Ru", 8.85, 9.29, 4.28], ["Ru", 12.83, 5.07, 11.65], ["Ru", 8.26, 5.55, 9.72], ["Ru", 12.46, 3.94, 1.44], ["Ru", 3.51, 7.7, 8.23], ["Ru", 9.04, 9.96, 8.45], ["Ru", 12.92, 3.1, 4.11], ["Ru", 1.73, 1.18, 4.25], ["Ru", 2.09, 8.7, 11.97], ["Ru", 11.83, 10.8, 4.73], ["Ru", 12.18, 10.28, 2.27], ["Ru", 11.95, 0.72, 5.24], ["Ru", 3.89, 6.68, 12.54], ["Ru", 9.44, 10.99, 12.71], ["Ru", 3.03, 2.65, 7.85], ["Ru", 4.56, 4.19, 0.84], ["Ru", 6.48, 8.16, 12.48], ["Ru", 6.29, 5.45, 4.26], ["Ru", 6.84, 11.8, 8.27], ["Ru", 9.16, 1.65, 5.83], ["Ru", 11.04, 11.62, 7.21], ["Ru", 6.48, 9.61, 9.67], ["Ru", 5.39, 1.21, 7.84], ["Ru", 3.7, 9.06, 5.53], ["Ru", 5.64, 10.76, 11.9], ["Ru", 2.99, 11.8, 4.96], ["Ru", 3.05, 10.05, 2.77], ["Ru", 2.52, 10.72, 10.28], ["Ru", 2.54, 3.76, 5.02], ["Ru", 3.85, 4.21, 11.29], ["Ru", 0.64, 8.2, 2.75], ["Ru", 10.6, 6.17, 1.34], ["Ru", 7.07, 8.63, 2.44], ["Ru", 9.82, 2.39, 8.67], ["Ru", 10.28, 9.26, 11.11], ["Ru", 1.11, 12.59, 0.39], ["Ru", 12.49, 0.18, 11.2], ["Ru", 11.5, 8.83, 0.29], ["Ru", 0.42, 11.71, 8.88], ["Ru", 4.84, 0.36, 12.01], ["Ru", 1.13, 8.83, 9.36], ["Ru", 2.19, 6.78, 4.67], ["Ru", 11.6, 2.61, 10.67], ["Ru", 0.88, 11.82, 3.27], ["Ru", 12.54, 3.57, 8.22], ["Ru", 10.18, 6.44, 11.71], ["Ru", 7.55, 11.71, 3.27], ["Ru", 12.41, 7.62, 5.11], ["Ru", 6.08, 7.02, 8.87], ["Ru", 11.21, 1.45, 0.4], ["Ru", 4.19, 2.3, 2.97], ["Ru", 7.34, 12.93, 12.48], ["Ru", 8.38, 2.42, 0.32], ["Ru", 10.68, 11.72, 10.08], ["Ru", 10.4, 7.43, 9.1], ["Ru", 6.09, 3.4, 9.56], ["Ru", 9.3, 4.71, 7.24], ["Ru", 4.98, 3.91, 6.71], ["Ru", 0.07, 9.78, 6.92], ["Ru", 6.67, 7.97, 5.29], ["Ru", 9.37, 6.78, 5.23], ["Ru", 9.47, 3.95, 2.1], ["Ru", 13.02, 10.46, 11.34], ["Ru", 5.39, 0.05, 3.96], ["Ru", 4.64, 7.67, 3.41], ["Ta", 8.5, 3.37, 10.7], ["Ta", 6.01, 1.13, 1.6], ["Ta", 4.27, 8.66, 10.55], ["Ta", 3.86, 1.39, 5.58], ["Ta", 1.25, 7.58, 7.02], ["Ta", 1.36, 9.64, 4.76], ["Ta", 6.06, 2.82, 12.25], ["Ta", 6.78, 3.84, 2.18], ["Ta", 4.68, 11.82, 9.7], ["Ta", 5.49, 10.31, 4.03], ["Ta", 4.02, 4.97, 3.39], ["Ta", 3.29, 11.34, 12.7], ["Ta", 3.09, 12.84, 2.5], ["Ta", 2.14, 6.52, 10.5], ["Ta", 11.17, 3.15, 6.23], ["Ta", 8.16, 7.92, 10.61], ["Ta", 6.23, 2.8, 4.87], ["Ta", 4.02, 1.87, 10.11], ["Ta", 1.17, 9.88, 0.87], ["Ta", 8.11, 11.31, 10.61], ["Ta", 2.05, 0.05, 11.02], ["Ta", 4.54, 9.17, 0.92], ["Ta", 8.33, 6.46, 2.91], ["Ta", 9.64, 12.26, 4.79], ["Ta", 7.79, 10.56, 6.18], ["Ta", 1.97, 4.8, 0.06], ["Ta", 0.93, 2.19, 6.56], ["Ta", 8.65, 4.07, 4.73], ["Ta", 5.57, 9.13, 7.34], ["Ta", 0.0, 6.85, 0.55], ["Ta", 6.03, 5.79, 11.21], ["Ta", 11.68, 11.79, 0.19], ["Ta", 0.66, 12.23, 6.17], ["Ta", 7.56, 2.73, 7.55], ["Ta", 8.98, 8.15, 0.42], ["Ta", 8.35, 7.74, 7.51], ["Ta", 0.52, 2.34, 12.46], ["Ta", 11.83, 0.78, 8.42], ["Ta", 9.09, 12.95, 8.11], ["Ta", 0.16, 1.11, 2.15], ["Ta", 2.77, 7.21, 1.73], ["Ta", 10.61, 2.12, 3.34], ["Ta", 10.66, 3.9, 12.69], ["Ta", 9.72, 10.43, 2.25], ["Ta", 6.91, 0.93, 10.03], ["Ta", 10.5, 9.2, 6.2], ["Ta", 1.95, 3.14, 2.33], ["Ta", 1.56, 3.86, 10.08], ["Ta", 3.26, 1.86, 0.19], ["Ta", 11.24, 6.32, 7.02], ["Ta", 4.31, 5.22, 8.93], ["Ta", 7.07, 0.27, 5.79], ["Ta", 4.35, 6.5, 5.99], ["Ta", 2.69, 10.23, 7.65], ["Ta", 9.75, 0.76, 11.34], ["Ta", 7.26, 10.57, 0.8], ["Ta", 10.85, 4.9, 9.7], ["Ta", 0.67, 5.62, 2.96], ["Ta", 11.68, 9.64, 8.95], ["Ta", 9.07, 0.1, 1.45], ["Ta", 5.85, 6.49, 1.42], ["Ta", 6.89, 5.54, 6.96], ["Ta", 12.47, 7.71, 10.96], ["Ta", 2.18, 5.04, 7.47], ["Ta", 2.69, 0.06, 8.04], ["Ta", 8.11, 5.32, 0.0], ["Ta", 4.87, 11.78, 6.61], ["Ta", 10.96, 7.92, 3.07], ["Ta", 0.28, 5.04, 5.75], ["Ta", 11.05, 5.1, 3.99]]}, "notes_on_the_results": {"doubts": ["A glass began to crystallise in its first quench, and was cooled again faster."]}, "run_times": ["melting and quenching, on the learned potential PET-MAD-XS, 3 runs (140 atoms): 598 to 742 s each on 4 vCPUs (Intel Xeon).", "relaxations with the learned potential PET-MAD, and not DFT, 3 runs (140 atoms): 28 to 53 s each on 4 vCPUs (AMD EPYC).", "PBEsol relaxation, in VASP, 6 runs (140 atoms): 342 to 2,300 s each on 32 vCPUs (AMD EPYC, Intel Xeon).", "r²SCAN single point with optical matrix elements, in VASP, 3 runs (140 atoms): 1,246 to 1,890 s each on 32 vCPUs (AMD EPYC, Intel Xeon).", "PBEsol single point with optical matrix elements, in VASP, 3 runs (140 atoms): 1,004 to 1,360 s each on 32 vCPUs (AMD EPYC).", "LDA single point with optical matrix elements, in VASP, 3 runs (140 atoms): 737 to 1,142 s each on 32 vCPUs (AMD EPYC)."]}